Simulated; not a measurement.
{"formula": "MgAl2O4", "space_group": "Cm", "property": "electric field gradients and quadrupole couplings", "method": {"name": "r²SCAN", "program": "dft", "known_error": "In our tests on 74 crystals, 83 quadrupole couplings of various elements lay typically 10% from the measured ones, and within 25% four times in five, though small ones can be far off."}, "notes": ["The gradients are for atoms at rest. Vzz is the tensor's principal value of largest size. A coupling is the size of eQVzz/h, for the isotope's tabulated quadrupole moment Q (Stone, IAEA, INDC(NDS)-0833, 2021). A site's number counts its element's sites in the structure's order.", "The remaining notes are on the crystal's structure and ground state.", "The gap in r²SCAN is typically 20 to 30% too narrow, by our tests."], "caution": "Some of these results are doubtful; see the notes after them.", "values": {"sites": {"Mg1": {"Vzz_1e21_V_per_m2": -1.48, "asymmetry": 0.45, "isotope": "25Mg", "quadrupole_coupling_size_MHz": 7.13, "highest_NQR_line_MHz": 2.06}, "Mg2": {"Vzz_1e21_V_per_m2": 0.13, "asymmetry": 0.21, "isotope": "25Mg", "quadrupole_coupling_size_MHz": 0.625, "highest_NQR_line_MHz": 0.186}, "Mg3": {"Vzz_1e21_V_per_m2": -0.42, "asymmetry": 0.48, "isotope": "25Mg", "quadrupole_coupling_size_MHz": 2.04, "highest_NQR_line_MHz": 0.587}, "Mg4": {"Vzz_1e21_V_per_m2": -0.095, "asymmetry": 0.45, "isotope": "25Mg", "quadrupole_coupling_size_MHz": 0.456, "highest_NQR_line_MHz": 0.132}, "Mg5": {"Vzz_1e21_V_per_m2": -0.55, "asymmetry": 0.05, "isotope": "25Mg", "quadrupole_coupling_size_MHz": 2.66, "highest_NQR_line_MHz": 0.799}, "Mg6": {"Vzz_1e21_V_per_m2": 0.85, "asymmetry": 0.03, "isotope": "25Mg", "quadrupole_coupling_size_MHz": 4.08, "highest_NQR_line_MHz": 1.22}, "Mg7": {"Vzz_1e21_V_per_m2": -0.76, "asymmetry": 0.05, "isotope": "25Mg", "quadrupole_coupling_size_MHz": 3.65, "highest_NQR_line_MHz": 1.09}, "Mg8": {"Vzz_1e21_V_per_m2": -0.66, "asymmetry": 0.41, "isotope": "25Mg", "quadrupole_coupling_size_MHz": 3.19, "highest_NQR_line_MHz": 0.927}, "Al1": {"Vzz_1e21_V_per_m2": 1.05, "asymmetry": 0.57, "Vzz_axis": "at 79° to its shortest bond (to O)", "isotope": "27Al", "quadrupole_coupling_size_MHz": 3.71, "highest_NQR_line_MHz": 1.05}, "Al2": {"Vzz_1e21_V_per_m2": -0.82, "asymmetry": 0.27, "Vzz_axis": "along a", "isotope": "27Al", "quadrupole_coupling_size_MHz": 2.92, "highest_NQR_line_MHz": 0.865}, "Al3": {"Vzz_1e21_V_per_m2": 1.38, "asymmetry": 0.24, "Vzz_axis": "towards a neighbouring O", "isotope": "27Al", "quadrupole_coupling_size_MHz": 4.88, "highest_NQR_line_MHz": 1.45}, "Al4": {"Vzz_1e21_V_per_m2": 0.52, "asymmetry": 0.16, "Vzz_axis": "at 27° to its shortest bond (to O)", "isotope": "27Al", "quadrupole_coupling_size_MHz": 1.86, "highest_NQR_line_MHz": 0.554}, "Al5": {"Vzz_1e21_V_per_m2": 0.5, "asymmetry": 0.01, "Vzz_axis": "towards a neighbouring O", "isotope": "27Al", "quadrupole_coupling_size_MHz": 1.77, "highest_NQR_line_MHz": 0.532}, "Al6": {"Vzz_1e21_V_per_m2": 3.27, "asymmetry": 0.1, "Vzz_axis": "towards a neighbouring O", "isotope": "27Al", "quadrupole_coupling_size_MHz": 11.6, "highest_NQR_line_MHz": 3.47}, "Al7": {"Vzz_1e21_V_per_m2": 0.59, "asymmetry": 0.46, "Vzz_axis": "at 21° to its shortest bond (to O)", "isotope": "27Al", "quadrupole_coupling_size_MHz": 2.11, "highest_NQR_line_MHz": 0.608}, "Al8": {"Vzz_1e21_V_per_m2": 0.022, "asymmetry": 0.42, "Vzz_axis": "at 42° to its shortest bond (to O)", "isotope": "27Al", "quadrupole_coupling_size_MHz": 0.078, "highest_NQR_line_MHz": 0.023}, "Al9": {"Vzz_1e21_V_per_m2": -1.98, "asymmetry": 0.93, "Vzz_axis": "towards a neighbouring O", "isotope": "27Al", "quadrupole_coupling_size_MHz": 7.02, "highest_NQR_line_MHz": 1.88}, "Al10": {"Vzz_1e21_V_per_m2": 1.3, "asymmetry": 0.27, "Vzz_axis": "towards a neighbouring O", "isotope": "27Al", "quadrupole_coupling_size_MHz": 4.62, "highest_NQR_line_MHz": 1.37}, "Al11": {"Vzz_1e21_V_per_m2": 3.1, "asymmetry": 0.1, "Vzz_axis": "towards a neighbouring O", "isotope": "27Al", "quadrupole_coupling_size_MHz": 11.0, "highest_NQR_line_MHz": 3.29}, "Al12": {"Vzz_1e21_V_per_m2": -1.0, "asymmetry": 0.11, "Vzz_axis": "at 18° to its shortest bond (to O)", "isotope": "27Al", "quadrupole_coupling_size_MHz": 3.56, "highest_NQR_line_MHz": 1.07}, "O1": {"Vzz_1e21_V_per_m2": -1.39, "asymmetry": 0.34, "isotope": "17O", "quadrupole_coupling_size_MHz": 0.862, "highest_NQR_line_MHz": 0.253}, "O2": {"Vzz_1e21_V_per_m2": -1.21, "asymmetry": 0.1, "isotope": "17O", "quadrupole_coupling_size_MHz": 0.75, "highest_NQR_line_MHz": 0.225}, "O3": {"Vzz_1e21_V_per_m2": -3.3, "asymmetry": 0.34, "isotope": "17O", "quadrupole_coupling_size_MHz": 2.04, "highest_NQR_line_MHz": 0.599}, "O4": {"Vzz_1e21_V_per_m2": -3.27, "asymmetry": 0.41, "isotope": "17O", "quadrupole_coupling_size_MHz": 2.03, "highest_NQR_line_MHz": 0.59}, "O5": {"Vzz_1e21_V_per_m2": -1.15, "asymmetry": 0.5, "isotope": "17O", "quadrupole_coupling_size_MHz": 0.709, "highest_NQR_line_MHz": 0.204}, "O6": {"Vzz_1e21_V_per_m2": -0.92, "asymmetry": 0.06, "isotope": "17O", "quadrupole_coupling_size_MHz": 0.572, "highest_NQR_line_MHz": 0.171}, "O7": {"Vzz_1e21_V_per_m2": -1.32, "asymmetry": 0.0, "isotope": "17O", "quadrupole_coupling_size_MHz": 0.819, "highest_NQR_line_MHz": 0.246}, "O8": {"Vzz_1e21_V_per_m2": -3.11, "asymmetry": 0.41, "isotope": "17O", "quadrupole_coupling_size_MHz": 1.92, "highest_NQR_line_MHz": 0.559}, "O9": {"Vzz_1e21_V_per_m2": -3.88, "asymmetry": 0.81, "isotope": "17O", "quadrupole_coupling_size_MHz": 2.4, "highest_NQR_line_MHz": 0.655}, "O10": {"Vzz_1e21_V_per_m2": 2.15, "asymmetry": 0.02, "isotope": "17O", "quadrupole_coupling_size_MHz": 1.33, "highest_NQR_line_MHz": 0.399}, "O11": {"Vzz_1e21_V_per_m2": 3.83, "asymmetry": 0.01, "isotope": "17O", "quadrupole_coupling_size_MHz": 2.37, "highest_NQR_line_MHz": 0.712}, "O12": {"Vzz_1e21_V_per_m2": 3.51, "asymmetry": 0.06, "isotope": "17O", "quadrupole_coupling_size_MHz": 2.17, "highest_NQR_line_MHz": 0.651}, "O13": {"Vzz_1e21_V_per_m2": -4.37, "asymmetry": 0.98, "isotope": "17O", "quadrupole_coupling_size_MHz": 2.71, "highest_NQR_line_MHz": 0.718}, "O14": {"Vzz_1e21_V_per_m2": -3.52, "asymmetry": 0.25, "isotope": "17O", "quadrupole_coupling_size_MHz": 2.18, "highest_NQR_line_MHz": 0.645}, "O15": {"Vzz_1e21_V_per_m2": 3.62, "asymmetry": 0.03, "isotope": "17O", "quadrupole_coupling_size_MHz": 2.24, "highest_NQR_line_MHz": 0.672}, "O16": {"Vzz_1e21_V_per_m2": -1.3, "asymmetry": 0.23, "isotope": "17O", "quadrupole_coupling_size_MHz": 0.807, "highest_NQR_line_MHz": 0.239}, "O17": {"Vzz_1e21_V_per_m2": -4.38, "asymmetry": 0.95, "isotope": "17O", "quadrupole_coupling_size_MHz": 2.71, "highest_NQR_line_MHz": 0.722}, "O18": {"Vzz_1e21_V_per_m2": -2.92, "asymmetry": 0.64, "isotope": "17O", "quadrupole_coupling_size_MHz": 1.81, "highest_NQR_line_MHz": 0.507}, "O19": {"Vzz_1e21_V_per_m2": -3.11, "asymmetry": 0.44, "isotope": "17O", "quadrupole_coupling_size_MHz": 1.93, "highest_NQR_line_MHz": 0.558}, "O20": {"Vzz_1e21_V_per_m2": -1.39, "asymmetry": 0.58, "isotope": "17O", "quadrupole_coupling_size_MHz": 0.859, "highest_NQR_line_MHz": 0.244}, "O21": {"Vzz_1e21_V_per_m2": -3.91, "asymmetry": 0.78, "isotope": "17O", "quadrupole_coupling_size_MHz": 2.42, "highest_NQR_line_MHz": 0.663}, "O22": {"Vzz_1e21_V_per_m2": -1.39, "asymmetry": 0.31, "isotope": "17O", "quadrupole_coupling_size_MHz": 0.859, "highest_NQR_line_MHz": 0.253}, "O23": {"Vzz_1e21_V_per_m2": 4.29, "asymmetry": 0.93, "isotope": "17O", "quadrupole_coupling_size_MHz": 2.66, "highest_NQR_line_MHz": 0.711}, "O24": {"Vzz_1e21_V_per_m2": -3.28, "asymmetry": 0.43, "isotope": "17O", "quadrupole_coupling_size_MHz": 2.03, "highest_NQR_line_MHz": 0.589}}}, "structure": {"cell": {"a": 9.89, "b": 5.697, "c": 19, "beta": 100.12}, "sites": [["Mg", "2a", 0, 0, 0], ["Mg", "2a", 0.0294, 0, 0.5908], ["Mg", "2a", 0.2172, 0, 0.1574], ["Mg", "2a", 0.2772, 0, 0.3383], ["Mg", "2a", 0.3737, 0, 0.6228], ["Mg", "2a", 0.4706, 0, 0.9031], ["Mg", "2a", 0.6214, 0, 0.3713], ["Mg", "2a", 0.7809, 0, 0.8475], ["Al", "2a", 0.1256, 0, 0.8758], ["Al", "2a", 0.2474, 0, 0.7497], ["Al", "2a", 0.4938, 0, 0.499], ["Al", "2a", 0.5237, 0, 0.093], ["Al", "2a", 0.7183, 0, 0.6567], ["Al", "2a", 0.7457, 0, 0.2491], ["Al", "2a", 0.8717, 0, 0.1269], ["Al", "2a", 0.968, 0, 0.4097], ["Al", "4b", 0.2463, 0.2453, 0.999], ["Al", "4b", 0.2504, 0.2436, 0.499], ["Al", "4b", 0.4972, 0.249, 0.2489], ["Al", "4b", 0.5012, 0.2541, 0.75], ["O", "2a", 0.0404, 0, 0.1913], ["O", "2a", 0.0646, 0, 0.696], ["O", "2a", 0.1922, 0, 0.0539], ["O", "2a", 0.1968, 0, 0.5531], ["O", "2a", 0.2998, 0, 0.9404], ["O", "2a", 0.3126, 0, 0.443], ["O", "2a", 0.4326, 0, 0.797], ["O", "2a", 0.4448, 0, 0.3005], ["O", "2a", 0.56, 0, 0.6913], ["O", "2a", 0.5597, 0, 0.1885], ["O", "2a", 0.6845, 0, 0.557], ["O", "2a", 0.6903, 0, 0.0632], ["O", "2a", 0.805, 0, 0.4417], ["O", "2a", 0.8064, 0, 0.9516], ["O", "2a", 0.9349, 0, 0.3117], ["O", "2a", 0.9539, 0, 0.809], ["O", "4b", 0.0657, 0.2606, 0.4418], ["O", "4b", 0.0776, 0.2301, 0.9368], ["O", "4b", 0.1737, 0.2706, 0.3005], ["O", "4b", 0.1779, 0.222, 0.8082], ["O", "4b", 0.3152, 0.2449, 0.6912], ["O", "4b", 0.3208, 0.2816, 0.1922], ["O", "4b", 0.4244, 0.259, 0.0657], ["O", "4b", 0.4264, 0.23, 0.553]], "relaxed_in": "r²SCAN", "starting_structure": "a calculated one from the Materials Project"}, "ground_state": {"method": "r²SCAN", "program": "dft", "energy_above_hull_meV_per_atom": 25, "magnetic_order": "none"}, "notes_on_the_results": {"notes": ["By Löwdin's projections, Al11's p orbital along the axis of Vzz holds 0.41 electrons, and the two across it 0.45 each on average; Al6's p orbital along the axis of Vzz holds 0.41 electrons, and the two across it 0.45 each on average; Al9's p orbital along the axis of Vzz holds 0.46 electrons, and the two across it 0.43 each on average. These counts move charge from anions to cations, so they compare only between sites with like neighbours, and to about 0.03 electron. In our tests an imbalance of under 0.2 electron followed the gradient poorly.", "Where the asymmetry is near 1, Vzz's sign and axis say little.", "The remaining notes are on the crystal's structure and ground state.", "The crystal lies 25 meV per atom above another structure of this formula, a measured one (COD 9005807) in space group Fd-3m."]}, "run_times": {"this_property": ["r²SCAN single point with electric field gradients (56 atoms, 80 k-points): 33 s on 16 vCPUs (Intel Xeon).", "r²SCAN single point (56 atoms, 80 k-points): 47 s on 16 vCPUs (AMD EPYC).", "Together these used 21 vCPU-minutes."]}}